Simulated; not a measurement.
{"formula": "BeAl6O10", "space_group": "P2_1/c", "property": "relaxed structure and ground state", "method": {"name": "optB88-vdW", "program": "VASP 6.6.1", "in_general": "The crystal is relaxed with density functional theory in VASP, a plane-wave PAW code, using optB88-vdW, a nonlocal van der Waals functional, with spin. DFT starts from a learned potential's guess (PET-MAD or PET-OMat) where that lies near the starting structure, and from the starting structure too where the guess goes far. A few collinear magnetic orders are tried wherever a moment survives, and the relaxation keeps the starting symmetry unless such an order lowers it. All this is at 0 K, for perfectly ordered crystals, without zero-point energy, spin–orbit coupling or a Hubbard U. VASP gives the energies, forces and stresses, and our own optimiser moves the atoms and the cell, with the stress corrected for the finite cutoff."}, "values": {"volume_Å3_per_atom": 8.85, "density_g_per_cm3": 3.65, "formation_energy_eV_per_atom": -3.309, "band_gap_eV": 5.45, "least_direct_gap_eV": 5.45, "magnetic_order": "none"}, "structure": {"cell": {"a": 8.985, "b": 13.922, "c": 9.62, "beta": 90.02}, "sites": [["Be", "4e", 0.1557, 0.1444, 0.1255], ["Be", "4e", 0.3443, 0.6454, 0.3723], ["Al", "4e", 0.0584, 0.1493, 0.459], ["Al", "4e", 0.1226, 0.6404, 0.5449], ["Al", "4e", 0.1293, 0.5411, 0.2798], ["Al", "4e", 0.13, 0.7484, 0.2942], ["Al", "4e", 0.1404, 0.5419, 0.8072], ["Al", "4e", 0.1458, 0.1559, 0.7904], ["Al", "4e", 0.3534, 0.6554, 0.039], ["Al", "4e", 0.3651, 0.0396, 0.0299], ["Al", "4e", 0.3658, 0.0426, 0.5586], ["Al", "4e", 0.3702, 0.2483, 0.0455], ["Al", "4e", 0.3769, 0.1403, 0.2948], ["Al", "4e", 0.4434, 0.6488, 0.7055], ["O", "4e", 0.0006, 0.059, 0.852], ["O", "4e", 0.0047, 0.7432, 0.631], ["O", "4e", 0.0075, 0.0496, 0.3627], ["O", "4e", 0.0088, 0.6555, 0.8688], ["O", "4e", 0.0194, 0.6464, 0.3764], ["O", "4e", 0.2416, 0.6488, 0.7108], ["O", "4e", 0.2453, 0.0558, 0.7099], ["O", "4e", 0.2449, 0.1499, 0.9708], ["O", "4e", 0.2441, 0.2376, 0.2057], ["O", "4e", 0.2487, 0.5559, 0.447], ["O", "4e", 0.2485, 0.0537, 0.1995], ["O", "4e", 0.2536, 0.6511, 0.2185], ["O", "4e", 0.2553, 0.7382, 0.4544], ["O", "4e", 0.2586, 0.5521, 0.961], ["O", "4e", 0.2601, 0.1499, 0.461], ["O", "4e", 0.4804, 0.1485, 0.1282], ["O", "4e", 0.4921, 0.1534, 0.6202], ["O", "4e", 0.4937, 0.5495, 0.6085], ["O", "4e", 0.4954, 0.2432, 0.383], ["O", "4e", 0.4975, 0.5592, 0.1049]], "relaxed_in": "optB88-vdW", "starting_structure": "a measured one from the Crystallography Open Database", "before_relaxation": {"space_group": "P2_1/c", "cell": {"a": 8.924, "b": 13.812, "c": 9.548, "beta": 90.03}, "sites": [["Be", "4e", 0.1557, 0.1441, 0.1254], ["Be", "4e", 0.3444, 0.645, 0.3722], ["Al", "4e", 0.0586, 0.1494, 0.4588], ["Al", "4e", 0.1229, 0.6407, 0.5451], ["Al", "4e", 0.1289, 0.5412, 0.2797], ["Al", "4e", 0.1301, 0.7484, 0.2944], ["Al", "4e", 0.1405, 0.542, 0.8074], ["Al", "4e", 0.1456, 0.1559, 0.7904], ["Al", "4e", 0.3535, 0.6554, 0.0389], ["Al", "4e", 0.3653, 0.0397, 0.0301], ["Al", "4e", 0.3657, 0.0426, 0.5586], ["Al", "4e", 0.3702, 0.2484, 0.0456], ["Al", "4e", 0.3768, 0.1405, 0.2951], ["Al", "4e", 0.4433, 0.6489, 0.7055], ["O", "4e", 0.0005, 0.059, 0.852], ["O", "4e", 0.0046, 0.7432, 0.6312], ["O", "4e", 0.008, 0.0497, 0.3624], ["O", "4e", 0.0087, 0.6556, 0.8692], ["O", "4e", 0.02, 0.6464, 0.3767], ["O", "4e", 0.2416, 0.6487, 0.7108], ["O", "4e", 0.245, 0.0557, 0.7097], ["O", "4e", 0.2454, 0.1501, 0.9704], ["O", "4e", 0.2447, 0.2379, 0.206], ["O", "4e", 0.2482, 0.5555, 0.4472], ["O", "4e", 0.2492, 0.0535, 0.1999], ["O", "4e", 0.2531, 0.651, 0.2179], ["O", "4e", 0.2548, 0.7387, 0.4546], ["O", "4e", 0.259, 0.552, 0.961], ["O", "4e", 0.2604, 0.1498, 0.461], ["O", "4e", 0.4797, 0.1485, 0.1285], ["O", "4e", 0.4919, 0.1533, 0.6204], ["O", "4e", 0.4936, 0.5497, 0.608], ["O", "4e", 0.4957, 0.2431, 0.3832], ["O", "4e", 0.4972, 0.5592, 0.1052]]}}, "measured": ["The calculation began from the structure of COD 1531069 (Alimpiev et al., Journal of Crystal Growth, 2002)."], "notes_on_the_results": {"notes": ["Relaxed BeAl₆O₁₀: space group P2_1/c, 136 atoms in the primitive cell, 8.85 Å³ per atom, 3.65 g/cm³", "Neighbours: Be1 and Be2 have 4 O at 1.57 to 1.71 Å [BeO₄ tetrahedron, angles 97 to 122°]. Al1 and Al12 have 4 O at 1.73 to 1.82 Å [AlO₄ tetrahedron, angles 106 to 117°]. Al2, Al3, Al4, Al8, Al10 and Al11 have 6 O at 1.83 to 2.07 Å [AlO₆ octahedron, uneven bonds, angles 79 to 104°]. Al5, Al6, Al7 and Al9 have 6 O at 1.82 to 2.07 Å [AlO₆ octahedron, uneven bonds, angles 76 to 105°]. O1, O2, O4, O17, O19 and O20 have 4 Al at 1.77 to 2.07 Å. O3 and O18 have 3 Al at 1.73 to 1.86 Å. O5, O8, O9, O10, O11, O12, O13 and O16 have 1 Be at 1.57 to 1.71 Å and 3 Al at 1.86 to 2.07 Å. O6 and O15 have 4 Al at 1.81 to 2.00 Å. O7 and O14 have 3 Al at 1.82 to 1.88 Å. The shortest Be–Al distance is 2.52 Å and Al–Al 2.72 Å.", "Formation energy: −3.309 eV per atom, from hcp Be (space group P6_3/mmc), fcc Al (space group Fm-3m) and O₂ molecules.", "Magnetism: no moments survive from a start with parallel spins.", "Band gap (optB88-vdW): 5.45 eV, direct, at Γ."]}, "run_times": {"this_calculation": ["The learned potential PET-MAD, first guess at the structure, which DFT may not use (136 atoms): 37 s on 4 vCPUs (AMD EPYC).", "VASP, optB88-vdW single point, 2 runs (136 atoms): 18 min (4 k-points, spin-polarised, light settings) and 48 min (24 k-points) on 32 vCPUs (AMD EPYC).", "The learned potential PET-OMat, finite-difference Hessian to precondition DFT's relaxation (136 atoms): 94 s on 4 vCPUs (AMD EPYC).", "VASP, optB88-vdW relaxation (136 atoms, 4 k-points, 5 steps): 64 min on 32 vCPUs (AMD EPYC).", "VASP, optB88-vdW single point with band energies (136 atoms, 8 k-points, bands at 55 k-points): 2.1 h on 32 vCPUs (AMD EPYC).", "Together these used 137 vCPU-hours."]}}